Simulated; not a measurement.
{"formula": "RbNaMg2P2", "space_group": "P4mm", "property": "electric field gradients and quadrupole couplings", "method": {"name": "r²SCAN+rVV10", "program": "dft", "known_error": "In our tests on 74 crystals, 83 quadrupole couplings of various elements lay typically 10% from the measured ones, and within 25% four times in five, though small ones can be far off."}, "notes": ["The gradients are for atoms at rest. Vzz is the tensor's principal value of largest size. A coupling is the size of eQVzz/h, for the isotope's tabulated quadrupole moment Q (Stone, IAEA, INDC(NDS)-0833, 2021). A site's number counts its element's sites in the structure's order.", "The remaining notes are on the crystal's structure and ground state.", "The gap in r²SCAN+rVV10 is typically 20 to 30% too narrow, by our tests."], "structure": {"cell": {"a": 4.368, "c": 7.762}, "sites": [["Rb", "1a", 0, 0, 0], ["Na", "1b", 0.5, 0.5, 0.3118], ["Mg", "2c", 0.5, 0, 0.6239], ["P", "1a", 0, 0, 0.4345], ["P", "1b", 0.5, 0.5, 0.8022]], "relaxed_in": "r²SCAN+rVV10", "starting_structure": "a calculated one from the Open Quantum Materials Database"}, "values": {"sites": {"Rb": {"Vzz_1e21_V_per_m2": -1.47, "asymmetry": 0.0, "isotope": "87Rb", "quadrupole_coupling_size_MHz": 4.75, "highest_NQR_line_MHz": 2.37}, "Na": {"Vzz_1e21_V_per_m2": 0.97, "asymmetry": 0.0, "Vzz_axis": "along c", "isotope": "23Na", "quadrupole_coupling_size_MHz": 2.43, "highest_NQR_line_MHz": 1.21}, "Mg": {"Vzz_1e21_V_per_m2": -0.73, "asymmetry": 0.76, "isotope": "25Mg", "quadrupole_coupling_size_MHz": 3.49, "highest_NQR_line_MHz": 0.96}, "P1": {"Vzz_1e21_V_per_m2": -0.62, "asymmetry": 0.0}, "P2": {"Vzz_1e21_V_per_m2": 1.87, "asymmetry": 0.0}}}, "ground_state": {"method": "r²SCAN+rVV10", "program": "dft", "energy_above_hull_meV_per_atom": 36, "magnetic_order": "none"}, "run_times": {"this_property": ["r²SCAN+rVV10 single point with electric field gradients (6 atoms, 294 k-points): 20 s on 4 vCPUs (Intel Xeon)."]}}